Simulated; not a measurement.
{"material": "Pbcn Mo₂C(010) on R-3m Ti₈C₅(0001)", "family": "joints between two conductors", "design": {"substrate": "Ti8C5", "film": "Mo2C", "fit": 1}, "method": "One abrupt interface between two stoichiometric slabs in vacuum, at 0 K, with the film strained to the substrate. Indices are on the axes of each space group's standard setting. Each crystal was relaxed beforehand in r²SCAN+rVV10 in VASP. The learned potential PET-MAD ranked its faces and endings, and with D3 chose the arrangement, and but for magnetic metals and some other magnets set the film's thinning and inner displacements and each slab's far face, which DFT holds as they are. r²SCAN+rVV10 in our DFT code (PAW, 480 eV, dipole correction) relaxed up to 6 Å on each side of the interface, and the same atoms of each slab alone, for up to three pairs of endings. The values are those of the pair with the highest work of separation less the cost of its two cuts, which is the potential's less what the bare slabs gain in DFT.", "check_against_measurements": {"summary": "The works were compared with published values for 30 pairs. The 6 pairs of solid elements, whose values rest on estimated surface energies, were 0.27 J/m² off (root mean square), but the 24 of a metal on a carbide, nitride or boride, mostly measured as liquid drops and then raised by 28% (the median by which the solid metals' calculated surface energies exceed their liquids' measured surface tensions), were 1.3 J/m² too high on average, and their differences hardly beat predicting none (1.15 against 1.26 J/m²). The work functions of 41 faces, nearly all of elements, were 0.31 eV off, and 0.11 eV too low on average. Works between other compounds, and the distance, are unchecked. About a fifth of the library was added after this comparison: most of its magnets, ordered alloys and semimetals, every crystal of over 24 atoms, and those with Pr, Nd or a noble gas.", "properties": {"work of separation": {"bar": "missed, with an error in a change of 1.18 J/m², against a bar of 0.45 and 1.44 for predicting no change", "least_change_taken_as_resolved": "1.45 J/m²"}, "contact potential": {"bar": "missed, with an error in a change of 0.41 eV, against a bar of 0.30 and 0.82 for predicting no change", "least_change_taken_as_resolved": "0.45 eV"}}}, "warnings": ["Nothing tests how far the two crystals would react in time, or whether this interface could be grown. Other faces, endings or oxygen contents can give very different values."], "caution": "Some of these results are doubtful; see the notes after them.", "substrate": {"formula": "Ti8C5", "space_group": "R-3m", "lattice_lengths_A": [6.117, 6.117, 14.826], "face": "(0001)", "cells_in_the_ending": 1, "outer_planes_before_relaxing": "C, Ti₄ at 1.3 Å, C₄ at 2.5 Å", "on_the_relaxed_bare_face": "each element's outermost atom lies at a depth of 0.0 Å for C and 1.1 Å for Ti", "bare_work_function_eV": 4.94}, "film": {"formula": "Mo2C", "space_group": "Pbcn", "lattice_lengths_A": [4.721, 6.046, 5.207], "face": "(010)", "cells_in_the_ending": 1, "outer_planes_before_relaxing": "Mo₂C, Mo₂C at 1.5 Å", "on_the_relaxed_bare_face": "each element's outermost atom lies at a depth of 0.0 Å for C and 0.3 Å for Mo", "note": "The lattice lengths are the unstrained crystal's, and the bare levels the strained film's.", "bare_work_function_eV": 4.23}, "fit": "4 cells of Mo₂C(010) on 3 of Ti₈C₅(0001), with [20-1] along [1-100], in 97.2 Å² and 213 atoms; the film is strained by +1.7% and −2.8% in the plane and +0.8% along its normal", "values": {"work_of_separation_J_per_m2": 5.22, "shortest_distance_across_A": 2.02, "contact_potential_eV": -0.71}, "standard_errors": {}, "definitions": {"work_of_separation_J_per_m2": "The energy to part the interface into two relaxed slabs, with the film still strained.", "shortest_distance_across_A": "The shortest distance between an atom of the substrate and one of the film.", "contact_potential_eV": "The film's work function less the substrate's, on the bare faces that join."}, "search": ["the learned potential PET-MAD, with D3's dispersion, relaxed 32 placings of 4 pairs of endings, and has a work of separation of 5.58 J/m² for this one", "Ti₈C₅ ends, before relaxing and in one cell of its face, in C, Ti₄ at 1.3 Å, C₄ at 2.5 Å", "Mo₂C ends, before relaxing and in one cell of its face, in Mo₂C, Mo₂C at 1.5 Å"], "other_endings": ["in the same DFT with Mo₂C ending in another arrangement of the same planes, which ranks 0.31 J/m² behind: contact potential −0.46 eV and work of separation 4.93 J/m², with a bare work function of 4.48 eV for Mo₂C and Mo–C nearest across (its joined cell's furthest atom, of C, moved 0.61 Å)", "in the same DFT with Ti₈C₅ ending in Ti₄, C₄ at 1.2 Å, Ti₄ at 2.3 Å, which ranks 0.52 J/m² behind: contact potential −0.56 eV and work of separation 4.70 J/m², with a bare work function of 4.79 eV for Ti₈C₅ and C–Ti nearest across (its joined cell's furthest atom, of C, moved 0.44 Å)"], "bonding": "shortest distance across 2.02 Å (Mo–C, the film's atom first); contacts within 1.17 times their covalent radii and 0.7 Å of both atoms' shortest: Mo–C 11.3 per nm² at 2.02–2.55 Å, C–Ti 8.2 per nm² at 2.10–2.42 Å, Mo–Ti 10.3 per nm² at 2.60–2.88 Å", "structure": {"cell_A": [[0.0, 10.595, 0.0], [-9.176, -5.297, 0.0], [0.0, 0.0, 38.4]], "symbols": "Ti Ti Ti Ti C C C C Ti Ti Ti Ti C Ti Ti Ti Ti C C C C Ti Ti Ti Ti C Ti Ti Ti Ti C C C C Ti Ti Ti Ti C Ti Ti Ti Ti C C C C Ti Ti Ti Ti C Ti Ti Ti Ti C C C C Ti Ti Ti Ti C Ti Ti Ti Ti C C C C Ti Ti Ti Ti C Ti Ti Ti Ti C C C C Ti Ti Ti Ti C Ti Ti Ti Ti C C C C Ti Ti Ti Ti C Ti Ti Ti Ti C C C C Ti Ti Ti Ti C C Mo Mo Mo Mo C C Mo Mo Mo Mo C C Mo Mo Mo Mo C C Mo Mo Mo Mo C C Mo Mo Mo Mo C C Mo Mo Mo Mo C C Mo Mo Mo Mo C C Mo Mo Mo Mo C C Mo Mo Mo Mo C C Mo Mo Mo Mo C C Mo Mo Mo Mo C C Mo Mo Mo Mo C C Mo Mo Mo Mo C C Mo Mo Mo Mo C C Mo Mo Mo Mo C C Mo Mo Mo Mo C", "substrate_atoms": 117, "positions_from_the_learned_potential_A": [[-6.12, 1.81, 6.73], [-4.63, 4.39, 6.73], [-7.61, 4.39, 6.73], [-3.06, 1.76, 6.68], [-6.12, 3.53, 7.89], [-4.59, 0.88, 7.81], [-1.53, 0.88, 7.81], [-3.06, 3.54, 7.81], [-6.12, 0.0, 8.97], [-3.06, 0.07, 9.03], [-1.59, 2.62, 9.03], [-4.53, 2.62, 9.03], [-3.06, 1.76, 10.32], [-3.06, 3.48, 11.61], [-4.55, 0.91, 11.61], [-1.57, 0.91, 11.61], [-6.12, 3.53, 11.63], [-6.12, -0.0, 12.78], [-7.65, 2.65, 12.78], [-4.59, 2.65, 12.78], [-3.06, -0.0, 12.78], [-3.06, 1.77, 13.94], [-6.12, 1.81, 13.96], [-4.63, 4.39, 13.96], [-7.61, 4.39, 13.96], [-6.1, 3.54, 15.26], [-6.1, 5.22, 16.59], [-7.55, 2.69, 16.55], [-4.62, 2.71, 16.59], [-6.1, 0.02, 16.56], [-3.03, 1.77, 17.72], [-4.57, 4.41, 17.83], [-7.62, 4.4, 17.73], [-6.07, 1.76, 17.73], [-6.07, 3.46, 19.1], [-2.91, 3.54, 18.9], [-4.53, 0.89, 18.86], [-1.43, 0.89, 19.02], [-7.5, -0.77, 20.46], [-0.0, 1.81, 6.73], [-7.68, -0.9, 6.73], [-1.49, 4.39, 6.73], [-6.12, 7.06, 6.68], [-0.0, 3.53, 7.89], [-7.65, -4.42, 7.81], [-4.58, 6.18, 7.81], [-6.12, -1.76, 7.81], [-9.17, -5.3, 8.97], [-6.12, 5.37, 9.03], [-4.65, -2.68, 9.03], [-7.59, -2.68, 9.03], [-6.12, 7.06, 10.32], [-6.12, -1.81, 11.61], [-7.61, 6.2, 11.61], [-4.63, 6.2, 11.61], [-0.0, 3.53, 11.63], [-9.18, 5.3, 12.78], [-1.53, 2.65, 12.78], [-7.65, -2.65, 12.78], [-6.12, 5.3, 12.78], [-6.12, 7.06, 13.94], [-9.18, -3.48, 13.96], [-7.69, -0.91, 13.96], [-1.49, 4.39, 13.96], [-0.01, 3.51, 15.24], [-0.02, 5.24, 16.49], [-1.47, 2.66, 16.56], [-7.73, -2.64, 16.54], [-0.02, 10.57, 16.59], [-6.15, -3.54, 17.72], [-7.68, -0.86, 17.6], [-1.53, 4.44, 17.62], [-0.01, 1.76, 17.74], [-0.03, 3.66, 19.02], [-6.26, -1.73, 18.81], [-7.69, -4.43, 18.84], [-4.68, 6.17, 18.96], [-0.04, 10.49, 20.23], [-3.06, 7.1, 6.73], [-1.57, -0.9, 6.73], [-4.55, -0.9, 6.73], [-9.18, 1.76, 6.68], [-3.06, -1.76, 7.89], [-1.53, 6.18, 7.81], [-7.64, 0.88, 7.81], [-0.0, 8.83, 7.81], [-3.06, 5.3, 8.97], [-9.17, 0.07, 9.03], [-7.71, 2.62, 9.03], [-1.47, 7.91, 9.03], [-9.18, 1.76, 10.32], [-0.0, 8.78, 11.61], [-1.49, 6.2, 11.61], [-7.69, 0.91, 11.61], [-3.06, 8.83, 11.63], [-3.06, 5.3, 12.78], [-4.59, 7.95, 12.78], [-1.53, 7.95, 12.78], [-9.18, -0.0, 12.78], [-0.0, 7.06, 13.94], [-3.06, 7.11, 13.96], [-1.57, 9.69, 13.96], [-4.55, -0.91, 13.96], [-3.07, -1.76, 15.26], [-3.04, -0.06, 16.57], [-4.57, -2.61, 16.55], [-1.61, 7.99, 16.55], [-3.12, 5.32, 16.61], [-0.01, 7.06, 17.62], [-1.53, 9.7, 17.75], [-4.61, -0.87, 17.73], [-3.14, 7.07, 17.78], [-3.12, -1.77, 18.91], [-9.08, 3.49, 18.87], [-1.55, 6.18, 18.79], [-7.66, 0.89, 18.82], [-1.56, 4.77, 20.38], [-2.07, 5.53, 31.72], [-5.9, 6.34, 31.39], [-2.82, 7.37, 31.39], [-0.66, 6.14, 30.15], [-3.47, 4.92, 30.16], [-4.36, 6.85, 30.18], [-0.92, 7.52, 28.57], [-3.04, 7.38, 28.57], [-5.68, 6.33, 28.57], [-3.41, 5.01, 27.1], [-0.72, 6.05, 27.1], [-3.22, -1.75, 27.09], [-2.06, 5.54, 25.55], [-5.75, 6.29, 25.53], [-2.97, 7.43, 25.51], [-0.69, 6.09, 24.05], [-3.49, 4.97, 24.13], [-4.42, 6.85, 24.05], [-0.9, 7.44, 22.47], [-3.02, 7.35, 22.57], [-5.72, 6.34, 22.43], [-3.41, 5.09, 21.22], [-0.07, 6.03, 21.03], [-3.28, -1.85, 21.01], [-4.36, 1.56, 31.72], [-8.2, 2.37, 31.39], [-5.12, 3.4, 31.39], [-2.96, 2.17, 30.15], [-5.77, 0.95, 30.16], [-6.66, 2.88, 30.18], [-3.21, 3.55, 28.57], [-5.33, 3.41, 28.57], [-7.98, 2.36, 28.57], [-5.71, 1.04, 27.1], [-3.01, 2.08, 27.1], [-5.51, 4.87, 27.09], [-4.35, 1.53, 25.55], [-8.05, 2.32, 25.55], [-5.25, 3.44, 25.55], [-2.94, 2.12, 24.09], [-5.72, 1.0, 24.07], [-6.6, 2.9, 24.11], [-3.21, 3.56, 22.57], [-5.31, 3.46, 22.5], [-7.95, 2.42, 22.64], [-6.08, 1.05, 21.12], [-3.25, 2.0, 21.2], [-5.5, 4.91, 20.83], [-8.95, 4.21, 31.72], [-3.61, -0.28, 31.39], [-0.53, 0.75, 31.39], [-7.54, 4.81, 30.15], [-1.18, 8.9, 30.16], [-2.07, 0.23, 30.18], [-7.8, -4.4, 28.57], [-0.75, 0.76, 28.57], [-3.39, -0.29, 28.57], [-1.12, 8.99, 27.1], [-7.6, 4.73, 27.1], [-0.92, 2.22, 27.09], [-8.96, 4.23, 25.55], [-3.42, -0.34, 25.48], [-0.72, 0.81, 25.51], [-7.53, 4.78, 24.12], [-1.13, 8.95, 24.06], [-2.01, 0.25, 23.95], [-7.84, -4.38, 22.59], [-0.78, 0.79, 22.19], [-3.42, -0.25, 22.45], [-1.27, 8.96, 21.17], [-7.56, 4.61, 21.24], [-1.15, 2.34, 20.65], [-6.65, -2.42, 31.72], [-1.32, 3.69, 31.39], [-7.41, -0.58, 31.39], [-5.25, -1.81, 30.15], [-8.06, -3.02, 30.16], [-8.95, -1.09, 30.18], [-5.51, -0.43, 28.57], [-7.63, -0.56, 28.57], [-1.09, 3.68, 28.57], [-8.0, -2.93, 27.1], [-5.31, -1.9, 27.1], [-7.8, 0.9, 27.09], [-6.67, -2.42, 25.56], [-1.17, 3.64, 25.53], [-7.6, -0.53, 25.54], [-5.28, -1.84, 24.11], [-8.08, -3.0, 24.11], [-9.06, -1.14, 24.02], [-5.51, -0.4, 22.55], [-7.62, -0.65, 22.63], [-1.13, 3.67, 22.26], [-8.03, -2.88, 21.14], [-5.31, -1.92, 21.21], [-7.69, 2.44, 20.44]], "relaxed_positions_A": [[-6.12, 1.81, 6.73], [-4.63, 4.39, 6.73], [-7.61, 4.39, 6.73], [-3.06, 1.76, 6.68], [-6.12, 3.53, 7.89], [-4.59, 0.88, 7.81], [-1.53, 0.88, 7.81], [-3.06, 3.54, 7.81], [-6.12, 0.0, 8.97], [-3.06, 0.07, 9.03], [-1.59, 2.62, 9.03], [-4.53, 2.62, 9.03], [-3.06, 1.76, 10.32], [-3.06, 3.48, 11.61], [-4.55, 0.91, 11.61], [-1.57, 0.91, 11.61], [-6.12, 3.53, 11.63], [-6.12, 0.0, 12.78], [-7.65, 2.65, 12.78], [-4.59, 2.65, 12.78], [-3.06, 0.0, 12.78], [-3.06, 1.77, 13.94], [-6.12, 1.81, 13.96], [-4.63, 4.39, 13.96], [-7.61, 4.39, 13.96], [-6.1, 3.55, 15.27], [-6.1, 5.23, 16.59], [-7.56, 2.7, 16.55], [-4.61, 2.72, 16.58], [-6.09, 0.03, 16.55], [-3.03, 1.77, 17.68], [-4.57, 4.42, 17.82], [-7.62, 4.41, 17.74], [-6.07, 1.77, 17.71], [-6.07, 3.47, 19.08], [-2.92, 3.52, 18.91], [-4.52, 0.9, 18.86], [-1.43, 0.9, 19.03], [-7.46, -0.79, 20.47], [-0.0, 1.81, 6.73], [-7.68, -0.9, 6.73], [-1.49, 4.39, 6.73], [-6.12, 7.06, 6.68], [-0.0, 3.53, 7.89], [-7.65, -4.42, 7.81], [-4.58, 6.18, 7.81], [-6.12, -1.76, 7.81], [-9.17, -5.3, 8.97], [-6.12, 5.37, 9.03], [-4.65, -2.68, 9.03], [-7.59, -2.68, 9.03], [-6.12, 7.06, 10.32], [-6.12, -1.81, 11.61], [-7.61, 6.2, 11.61], [-4.63, 6.2, 11.61], [0.0, 3.53, 11.63], [-9.18, 5.3, 12.78], [-1.53, 2.65, 12.78], [-7.65, -2.65, 12.78], [-6.12, 5.3, 12.78], [-6.12, 7.06, 13.94], [-9.18, -3.48, 13.96], [-7.69, -0.91, 13.96], [-1.49, 4.39, 13.96], [-0.01, 3.52, 15.24], [-0.01, 5.25, 16.49], [-1.46, 2.67, 16.57], [-7.72, -2.63, 16.53], [-0.02, 10.57, 16.61], [-6.15, -3.54, 17.7], [-7.66, -0.84, 17.61], [-1.54, 4.44, 17.63], [0.0, 1.76, 17.74], [-0.02, 3.66, 18.98], [-6.23, -1.72, 18.81], [-7.67, -4.42, 18.86], [-4.68, 6.19, 18.96], [-0.05, 10.49, 20.26], [-3.06, 7.1, 6.73], [-1.57, -0.9, 6.73], [-4.55, -0.9, 6.73], [-9.18, 1.76, 6.68], [-3.06, -1.76, 7.89], [-1.53, 6.18, 7.81], [-7.64, 0.88, 7.81], [-0.0, 8.83, 7.81], [-3.06, 5.3, 8.97], [-9.17, 0.07, 9.03], [-7.71, 2.62, 9.03], [-1.47, 7.91, 9.03], [-9.18, 1.76, 10.32], [0.0, 8.78, 11.61], [-1.49, 6.2, 11.61], [-7.69, 0.91, 11.61], [-3.06, 8.83, 11.63], [-3.06, 5.3, 12.78], [-4.59, 7.95, 12.78], [-1.53, 7.95, 12.78], [-9.18, 0.0, 12.78], [0.0, 7.06, 13.94], [-3.06, 7.11, 13.96], [-1.57, 9.69, 13.96], [-4.55, -0.91, 13.96], [-3.07, -1.76, 15.27], [-3.03, -0.06, 16.58], [-4.57, -2.61, 16.55], [-1.61, 7.99, 16.57], [-3.12, 5.32, 16.61], [-0.01, 7.08, 17.61], [-1.52, 9.71, 17.76], [-4.61, -0.86, 17.73], [-3.13, 7.07, 17.79], [-3.13, -1.76, 18.94], [-9.1, 3.48, 18.91], [-1.55, 6.19, 18.82], [-7.65, 0.9, 18.81], [-1.56, 4.75, 20.41], [-2.09, 5.52, 31.77], [-5.93, 6.34, 31.44], [-2.85, 7.36, 31.44], [-0.69, 6.13, 30.2], [-3.5, 4.92, 30.2], [-4.39, 6.85, 30.23], [-0.95, 7.51, 28.61], [-3.07, 7.38, 28.62], [-5.71, 6.32, 28.62], [-3.44, 5.01, 27.15], [-0.75, 6.04, 27.14], [-3.24, -1.76, 27.13], [-2.08, 5.53, 25.57], [-5.76, 6.29, 25.58], [-3.02, 7.41, 25.58], [-0.71, 6.08, 24.07], [-3.5, 4.93, 24.15], [-4.43, 6.83, 24.08], [-0.92, 7.42, 22.46], [-3.05, 7.33, 22.58], [-5.75, 6.34, 22.48], [-3.44, 5.07, 21.21], [-0.06, 5.98, 21.05], [-3.3, -1.85, 21.03], [-4.39, 1.55, 31.77], [-8.23, 2.36, 31.44], [-5.14, 3.39, 31.44], [-2.98, 2.16, 30.2], [-5.79, 0.94, 30.2], [-6.68, 2.87, 30.23], [-3.24, 3.54, 28.61], [-5.36, 3.4, 28.62], [-8.0, 2.35, 28.62], [-5.73, 1.03, 27.15], [-3.04, 2.07, 27.14], [-5.54, 4.86, 27.13], [-4.37, 1.53, 25.57], [-8.06, 2.32, 25.59], [-5.29, 3.44, 25.6], [-2.98, 2.11, 24.12], [-5.76, 1.0, 24.1], [-6.63, 2.91, 24.13], [-3.23, 3.55, 22.56], [-5.32, 3.45, 22.54], [-7.97, 2.42, 22.64], [-6.1, 1.01, 21.1], [-3.25, 1.99, 21.21], [-5.52, 4.92, 20.84], [-8.98, 4.2, 31.77], [-3.64, -0.29, 31.44], [-0.56, 0.74, 31.44], [-7.57, 4.81, 30.2], [-1.21, 8.89, 30.2], [-2.1, 0.22, 30.23], [-7.83, -4.41, 28.61], [-0.77, 0.76, 28.62], [-3.42, -0.3, 28.62], [-1.15, 8.98, 27.15], [-7.63, 4.72, 27.14], [-0.95, 2.21, 27.13], [-8.98, 4.2, 25.58], [-3.43, -0.34, 25.56], [-0.73, 0.78, 25.57], [-7.6, 4.79, 24.13], [-1.16, 8.94, 24.09], [-2.04, 0.23, 24.0], [-7.85, -4.37, 22.57], [-0.79, 0.79, 22.31], [-3.46, -0.26, 22.47], [-1.29, 8.98, 21.22], [-7.57, 4.6, 21.25], [-1.13, 2.38, 20.69], [-6.68, -2.42, 31.77], [-1.34, 3.69, 31.44], [-7.44, -0.58, 31.44], [-5.28, -1.82, 30.2], [-8.09, -3.03, 30.2], [-8.98, -1.1, 30.23], [-5.54, -0.43, 28.61], [-7.66, -0.57, 28.62], [-1.12, 3.67, 28.62], [-8.03, -2.94, 27.15], [-5.34, -1.9, 27.14], [-7.83, 0.89, 27.13], [-6.69, -2.43, 25.58], [-1.18, 3.63, 25.58], [-7.61, -0.54, 25.59], [-5.28, -1.85, 24.14], [-8.07, -3.0, 24.12], [-9.06, -1.13, 24.07], [-5.52, -0.41, 22.58], [-7.61, -0.67, 22.67], [-1.16, 3.67, 22.35], [-8.07, -2.88, 21.12], [-5.33, -1.95, 21.24], [-7.64, 2.4, 20.43]], "largest_force_eV_per_A": 0.037}, "notes_on_the_results": {"warnings": ["The joined cell has rearranged, moving an atom of C in Ti₈C₅ by 1.6 Å and an atom of C in Mo₂C by 1.6 Å, and another search could end elsewhere."]}, "run_times": ["structure search with the learned potential PET-MAD and D3 (213 atoms): 355 s on 16 vCPUs (AMD EPYC).", "r²SCAN+rVV10 relaxation of a slab in our DFT code, 7 runs (96 to 213 atoms): 71 to 746 s each on 16 vCPUs (AMD EPYC, Intel Xeon).", "r²SCAN+rVV10 single point of a slab in our DFT code, 3 runs (213 atoms): 280 to 522 s each on 60 vCPUs (Intel Xeon).", "r²SCAN+rVV10 single point of a slab in our DFT code, 4 runs (96 to 117 atoms): 130 to 358 s each on 16 vCPUs (AMD EPYC, Intel Xeon)."]}